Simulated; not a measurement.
{"material": "amorphous Ca₂Sc₂O₅ on SiGe", "family": "amorphous insulators on silicon, germanium and other cubic channels", "design": {"channel": "SiGe", "host": "Ca", "guest": "Sc", "share": 0.5, "nitrogen": 0}, "what": "one periodic stack of amorphous Ca₂Sc₂O₅ and SiGe(001), with two interfaces", "formula": "Ca28Sc28Ge44O86Si44", "method": "A stack is periodic, with two abrupt interfaces on SiGe(001), and has no native oxide, interlayer, hydrogen or fixed charge. The insulator has just enough extra anions to take the electrons of the faces' cut bonds. The channel is an unstrained, ordered cell of eight atoms, and not a random alloy. The insulator was melted and quenched between the faces by the learned potential PET-MAD, with every mass set to 25 u, under restraints that keep the channel whole, its back bonds free of anions, the anions apart and the film unpolarised. Then r²SCAN relaxed it for up to about eight steps at one k-point, with the channel's inner planes held, and lined up the two sides by the potentials at their atoms. The insulator's edges are medians over 6 cells of the glass alone, which PET-MAD quenched and r²SCAN relaxed. They are from PBE0 with 1/ε∞ of exact exchange, in one snapshot of PET-MAD's zero-point and 300 K vibrations. The channel's edges are HSE06's at r²SCAN's lattice, with the valence edge raised as spin–orbit coupling raises r²SCAN's. The code is our DFT code, but for the channel's lattice and spin–orbit shift and the glass's ε∞, which are VASP's.", "check_against_measurements": {"summary": "This method failed its check, against internal photoemission from one group on 12 channels and photoemission from seven groups on silicon. Between channels, a change in the insulator's conduction edge over the channel's valence edge was 0.68 eV off (root mean square), where 0.5 was allowed and predicting no change gives 0.70. A change of insulator was 0.69 eV off for electrons, against 0.64, and 0.87 for holes, against 0.92. Without silica, both were about twice as far off as predicting no change. Against internal photoemission, the conduction edges of insulators other than silica lay 0.5 eV too low on silicon, on average, and 0.5 eV too high on germanium. Barriers for holes were 0.7 eV too high on average, and Al₂O₃'s and HfO₂'s on silicon 0.9 to 2.3 eV too high. Nine of the alloy channels weren't compared, SiGe among them. The channel's gap, which the barrier for electrons subtracts, is unchecked, as are the density, the permittivity and the bonds.", "properties": {}}, "caveats": ["The potential feels no long-range field, and it sets where the ions near the interface end up, and so the interface's dipole. Melting eight pairs again in r²SCAN moved their mean barriers by up to 0.7 eV, and the standard errors leave that out.", "A stack has a gap if r²SCAN gives it over 0.3 eV at its one k-point. The others are averaged in, and the mean is unsound if they are the majority.", "By our own rule, a cell is partly crystallised if its cations' strongest Bragg peak is over half a perfect crystal's. Glassy ones have 0.15 to 0.4 of it, and some lie between.", "The hybrid's gaps of these glasses can miss those of real films by about 2 eV either way. Silica's is 9.9 eV against a measured 8.9 (Afanas'ev and Stesmans, 2000)."], "this_stack": {"electron_barrier_ev": 2.105, "hole_barrier_ev": 2.665, "r2scan_gap_at_one_k_point_ev": 1.146}, "mean_of_all_stacks": {"electron_barrier_ev": 2.168, "hole_barrier_ev": 2.602, "percent_with_a_gap": 100.0}, "partly_crystallised": false, "strongest_bragg_peak_of_the_cations": 0.174, "mean_atom_of_the_channel_faces": {"bonds_to_insulator_anions": 2.0, "bonds_to_insulator_cations": 0.0, "bonds_along_the_face": 0.0, "share_with_under_four_bonds": 0.0}, "largest_force_left_ev_angstrom": 0.536, "quench_ps": 14.4, "structure_from_learned_potential": {"lattice_angstrom": [[11.106, 0.0, 0.0], [0.0, 11.106, 0.0], [0.0, 0.0, 33.487]], "sites_fractional": [["Si", 0.0357, 0.0103, 0.4189], ["Ge", 0.2332, 0.2384, 0.4174], ["Si", 0.9978, 0.48, 0.4177], ["Ge", 0.2771, 0.7651, 0.4151], ["Si", 0.4877, 0.9857, 0.416], ["Ge", 0.7784, 0.2743, 0.415], ["Si", 0.5287, 0.5173, 0.4118], ["Ge", 0.7316, 0.7499, 0.4058], ["Si", 0.1199, 0.372, 0.3733], ["Ge", 0.3828, 0.1288, 0.3756], ["Si", 0.1321, 0.8782, 0.3741], ["Ge", 0.3872, 0.624, 0.3723], ["Si", 0.6343, 0.3798, 0.3721], ["Ge", 0.8921, 0.1214, 0.3769], ["Si", 0.6122, 0.8854, 0.3689], ["Ge", 0.8904, 0.625, 0.3751], ["Si", 0.003, 0.2476, 0.3317], ["Ge", 0.2527, 0.0058, 0.3323], ["Si", 0.0082, 0.7531, 0.3329], ["Ge", 0.2478, 0.501, 0.3332], ["Si", 0.5067, 0.2526, 0.333], ["Ge", 0.7524, 0.0075, 0.3329], ["Si", 0.5016, 0.7511, 0.3296], ["Ge", 0.7558, 0.5069, 0.3315], ["Si", 0.1223, 0.125, 0.2902], ["Ge", 0.3778, 0.375, 0.2902], ["Si", 0.1223, 0.625, 0.2902], ["Ge", 0.3778, 0.875, 0.2902], ["Si", 0.6223, 0.125, 0.2902], ["Ge", 0.8778, 0.375, 0.2902], ["Si", 0.6223, 0.625, 0.2902], ["Ge", 0.8778, 0.875, 0.2902], ["Si", 0.0027, 0.0, 0.2487], ["Ge", 0.2472, 0.25, 0.2487], ["Si", 0.0027, 0.5, 0.2487], ["Ge", 0.2472, 0.75, 0.2487], ["Si", 0.5027, 0.0, 0.2487], ["Ge", 0.7472, 0.25, 0.2487], ["Si", 0.5027, 0.5, 0.2487], ["Ge", 0.7472, 0.75, 0.2487], ["Si", 0.1223, 0.375, 0.2073], ["Ge", 0.3778, 0.125, 0.2073], ["Si", 0.1223, 0.875, 0.2073], ["Ge", 0.3778, 0.625, 0.2073], ["Si", 0.6223, 0.375, 0.2073], ["Ge", 0.8778, 0.125, 0.2073], ["Si", 0.6223, 0.875, 0.2073], ["Ge", 0.8778, 0.625, 0.2073], ["Si", 0.0027, 0.25, 0.1658], ["Ge", 0.2472, 0.0, 0.1658], ["Si", 0.0027, 0.75, 0.1658], ["Ge", 0.2472, 0.5, 0.1658], ["Si", 0.5027, 0.25, 0.1658], ["Ge", 0.7472, 0.0, 0.1658], ["Si", 0.5027, 0.75, 0.1658], ["Ge", 0.7472, 0.5, 0.1658], ["Si", 0.1223, 0.125, 0.1244], ["Ge", 0.3778, 0.375, 0.1244], ["Si", 0.1223, 0.625, 0.1244], ["Ge", 0.3778, 0.875, 0.1244], ["Si", 0.6223, 0.125, 0.1244], ["Ge", 0.8778, 0.375, 0.1244], ["Si", 0.6223, 0.625, 0.1244], ["Ge", 0.8778, 0.875, 0.1244], ["Si", 0.0047, 0.0021, 0.0822], ["Ge", 0.2405, 0.253, 0.0813], ["Si", 0.0065, 0.5025, 0.0801], ["Ge", 0.2534, 0.7402, 0.0808], ["Si", 0.5058, 0.0002, 0.0836], ["Ge", 0.7495, 0.2445, 0.0822], ["Si", 0.507, 0.5013, 0.0834], ["Ge", 0.7477, 0.7487, 0.0808], ["Si", 0.1268, 0.3831, 0.0345], ["Ge", 0.3726, 0.1188, 0.0449], ["Si", 0.1173, 0.8657, 0.0429], ["Ge", 0.4059, 0.6303, 0.0371], ["Si", 0.6207, 0.3714, 0.0431], ["Ge", 0.889, 0.1329, 0.0386], ["Si", 0.631, 0.8875, 0.0399], ["Ge", 0.8841, 0.6297, 0.038], ["Si", 0.9816, 0.2767, 0.9935], ["Ge", 0.2628, 0.9703, 0.004], ["Si", 0.987, 0.7738, 0.9953], ["Ge", 0.3051, 0.4784, 0.9943], ["Si", 0.4827, 0.2536, 0.0059], ["Ge", 0.7791, 0.989, 0.996], ["Si", 0.5005, 0.7964, 0.9944], ["Ge", 0.7634, 0.481, 0.0016], ["Sc", 0.1078, 0.3606, 0.8597], ["O", 0.7393, 0.2574, 0.8052], ["O", 0.3387, 0.5338, 0.9445], ["O", 0.9971, 0.0244, 0.6062], ["Sc", 0.0885, 0.1801, 0.6207], ["Sc", 0.0499, 0.9501, 0.5528], ["O", 0.0477, 0.0609, 0.7844], ["O", 0.4683, 0.5502, 0.8677], ["Ca", 0.3525, 0.4067, 0.7824], ["O", 0.4872, 0.2847, 0.8925], ["Ca", 0.3609, 0.0313, 0.5821], ["O", 0.2846, 0.6166, 0.778], ["Ca", 0.5379, 0.5917, 0.9301], ["O", 0.9966, 0.4941, 0.8729], ["O", 0.4613, 0.1946, 0.5374], ["O", 0.2544, 0.1476, 0.8662], ["O", 0.2247, 0.6987, 0.8787], ["O", 0.2073, 0.0062, 0.9566], ["O", 0.2719, 0.2882, 0.4664], ["O", 0.7262, 0.2324, 0.4628], ["Ca", 0.7896, 0.0185, 0.4837], ["Sc", 0.6404, 0.3339, 0.8496], ["Ca", 0.3017, 0.3195, 0.6887], ["Ca", 0.8905, 0.6122, 0.8258], ["Sc", 0.414, 0.6268, 0.7321], ["O", 0.7685, 0.8086, 0.6059], ["O", 0.0257, 0.2105, 0.9536], ["O", 0.2475, 0.7218, 0.4656], ["O", 0.7918, 0.547, 0.5866], ["O", 0.7227, 0.1894, 0.6253], ["O", 0.3755, 0.3304, 0.9826], ["O", 0.7925, 0.0104, 0.864], ["O", 0.517, 0.5342, 0.7757], ["O", 0.6043, 0.8925, 0.7529], ["O", 0.6543, 0.9638, 0.6728], ["Sc", 0.8355, 0.7007, 0.5597], ["O", 0.3735, 0.863, 0.9863], ["O", 0.8359, 0.8162, 0.7109], ["Ca", 0.1619, 0.8566, 0.9136], ["O", 0.3869, 0.8839, 0.4302], ["Sc", 0.7722, 0.3785, 0.6081], ["O", 0.8582, 0.6137, 0.5017], ["O", 0.5414, 0.6116, 0.614], ["O", 0.5844, 0.3743, 0.5878], ["O", 0.3819, 0.8696, 0.6452], ["O", 0.7219, 0.0352, 0.549], ["Ca", 0.6609, 0.0591, 0.8187], ["O", 0.567, 0.7744, 0.9523], ["O", 0.635, 0.5004, 0.5052], ["Sc", 0.5053, 0.8709, 0.6914], ["Sc", 0.4431, 0.169, 0.7497], ["Sc", 0.7222, 0.0221, 0.726], ["O", 0.969, 0.0926, 0.5277], ["O", 0.8812, 0.3791, 0.9796], ["O", 0.2074, 0.2048, 0.5777], ["O", 0.0791, 0.5366, 0.4521], ["O", 0.9874, 0.791, 0.542], ["Sc", 0.4254, 0.1523, 0.8502], ["O", 0.0002, 0.223, 0.8457], ["O", 0.9773, 0.9362, 0.4547], ["Sc", 0.1546, 0.0335, 0.8316], ["O", 0.1609, 0.1655, 0.6739], ["Ca", 0.0099, 0.729, 0.4775], ["O", 0.625, 0.6256, 0.426], ["O", 0.216, 0.9752, 0.532], ["O", 0.7419, 0.2632, 0.8954], ["Sc", 0.6195, 0.1582, 0.9208], ["O", 0.1928, 0.3703, 0.9113], ["Sc", 0.7042, 0.7424, 0.7416], ["Ca", 0.9128, 0.1195, 0.9006], ["Ca", 0.5081, 0.2528, 0.4751], ["O", 0.2623, 0.4444, 0.8409], ["O", 0.3825, 0.5165, 0.5459], ["Ca", 0.1642, 0.1637, 0.5108], ["O", 0.7126, 0.4945, 0.8545], ["O", 0.8859, 0.8714, 0.9804], ["O", 0.548, 0.0493, 0.8795], ["Ca", 0.5255, 0.4419, 0.6585], ["Sc", 0.563, 0.5302, 0.5598], ["O", 0.1291, 0.1164, 0.4352], ["Sc", 0.0991, 0.1451, 0.7331], ["Sc", 0.567, 0.1323, 0.6584], ["O", 0.0614, 0.7234, 0.9576], ["O", 0.5551, 0.174, 0.9748], ["O", 0.7331, 0.4337, 0.6649], ["O", 0.8887, 0.3904, 0.4339], ["Sc", 0.6952, 0.6596, 0.4866], ["O", 0.6636, 0.1862, 0.716], ["O", 0.706, 0.5234, 0.955], ["Sc", 0.3611, 0.4175, 0.891], ["Ca", 0.6457, 0.3777, 0.7536], ["Ca", 0.3815, 0.7146, 0.6049], ["O", 0.673, 0.7524, 0.5355], ["O", 0.8195, 0.007, 0.7817], ["Sc", 0.8625, 0.1412, 0.5755], ["Ca", 0.7134, 0.6448, 0.6455], ["Ca", 0.3584, 0.8697, 0.5007], ["O", 0.4509, 0.8544, 0.5586], ["O", 0.8918, 0.058, 0.7039], ["Ca", 0.8117, 0.4061, 0.503], ["O", 0.7435, 0.0335, 0.9464], ["O", 0.4692, 0.3314, 0.7264], ["Ca", 0.6821, 0.8805, 0.901], ["Ca", 0.8562, 0.9301, 0.6521], ["O", 0.9695, 0.266, 0.7455], ["O", 0.756, 0.8128, 0.4534], ["O", 0.5428, 0.0466, 0.455], ["Sc", 0.6046, 0.6117, 0.8217], ["O", 0.4342, 0.2588, 0.6412], ["Sc", 0.8953, 0.8936, 0.836], ["O", 0.4552, 0.4488, 0.4458], ["O", 0.9422, 0.2777, 0.6168], ["Ca", 0.1352, 0.5714, 0.9192], ["O", 0.4628, 0.0552, 0.7981], ["O", 0.2625, 0.9017, 0.8108], ["O", 0.4874, 0.7536, 0.823], ["O", 0.9777, 0.7923, 0.7906], ["O", 0.5797, 0.6939, 0.7005], ["O", 0.4942, 0.2821, 0.8116], ["Ca", 0.2918, 0.509, 0.4823], ["Ca", 0.1743, 0.7826, 0.7655], ["O", 0.7779, 0.2794, 0.5524], ["Sc", 0.4312, 0.8824, 0.7865], ["O", 0.7918, 0.7621, 0.857], ["Ca", 0.8318, 0.4394, 0.9092], ["Ca", 0.2639, 0.976, 0.6846], ["O", 0.5451, 0.0478, 0.6031], ["Ca", 0.3717, 0.3298, 0.5789], ["Sc", 0.9076, 0.1873, 0.7952], ["Sc", 0.6119, 0.1878, 0.5704], ["Sc", 0.3318, 0.6448, 0.8372], ["Sc", 0.6264, 0.8957, 0.5754], ["Ca", 0.8445, 0.2527, 0.6854], ["O", 0.2631, 0.2148, 0.7501], ["O", 0.4438, 0.055, 0.7029], ["O", 0.3535, 0.5256, 0.6887], ["O", 0.0423, 0.9541, 0.8698], ["O", 0.1114, 0.9321, 0.7211], ["O", 0.7419, 0.6166, 0.7805], ["Ca", 0.2277, 0.1925, 0.9372], ["O", 0.3697, 0.813, 0.7323], ["Sc", 0.9517, 0.9188, 0.7461]]}, "structure_after_r2scan": {"lattice_angstrom": [[11.106, 0.0, 0.0], [0.0, 11.106, 0.0], [0.0, 0.0, 33.487]], "sites_fractional": [["Si", 0.0242, 0.0119, 0.4197], ["Ge", 0.2255, 0.2363, 0.4197], ["Si", 0.9874, 0.477, 0.4182], ["Ge", 0.2699, 0.766, 0.4136], ["Si", 0.4889, 0.9777, 0.4162], ["Ge", 0.768, 0.2735, 0.4146], ["Si", 0.5128, 0.5182, 0.4097], ["Ge", 0.7256, 0.7418, 0.4072], ["Si", 0.1151, 0.3696, 0.3745], ["Ge", 0.381, 0.1287, 0.3786], ["Si", 0.1241, 0.8794, 0.3749], ["Ge", 0.3776, 0.627, 0.3701], ["Si", 0.6249, 0.3781, 0.3723], ["Ge", 0.8849, 0.1231, 0.3769], ["Si", 0.6124, 0.8788, 0.3691], ["Ge", 0.8842, 0.623, 0.3753], ["Si", 0.0004, 0.2468, 0.3316], ["Ge", 0.2512, 0.0046, 0.3334], ["Si", 0.0047, 0.7515, 0.3329], ["Ge", 0.2428, 0.4967, 0.3325], ["Si", 0.5021, 0.2494, 0.333], ["Ge", 0.7502, 0.004, 0.3326], ["Si", 0.4999, 0.7495, 0.3288], ["Ge", 0.751, 0.503, 0.3316], ["Si", 0.1223, 0.125, 0.2902], ["Ge", 0.3778, 0.375, 0.2902], ["Si", 0.1223, 0.625, 0.2902], ["Ge", 0.3778, 0.875, 0.2902], ["Si", 0.6223, 0.125, 0.2902], ["Ge", 0.8778, 0.375, 0.2902], ["Si", 0.6223, 0.625, 0.2902], ["Ge", 0.8778, 0.875, 0.2902], ["Si", 0.0027, 0.0, 0.2487], ["Ge", 0.2472, 0.25, 0.2487], ["Si", 0.0027, 0.5, 0.2487], ["Ge", 0.2472, 0.75, 0.2487], ["Si", 0.5027, 0.0, 0.2487], ["Ge", 0.7472, 0.25, 0.2487], ["Si", 0.5027, 0.5, 0.2487], ["Ge", 0.7472, 0.75, 0.2487], ["Si", 0.1223, 0.375, 0.2073], ["Ge", 0.3778, 0.125, 0.2073], ["Si", 0.1223, 0.875, 0.2073], ["Ge", 0.3778, 0.625, 0.2073], ["Si", 0.6223, 0.375, 0.2073], ["Ge", 0.8778, 0.125, 0.2073], ["Si", 0.6223, 0.875, 0.2073], ["Ge", 0.8778, 0.625, 0.2073], ["Si", 0.0027, 0.25, 0.1658], ["Ge", 0.2472, 0.0, 0.1658], ["Si", 0.0027, 0.75, 0.1658], ["Ge", 0.2472, 0.5, 0.1658], ["Si", 0.5027, 0.25, 0.1658], ["Ge", 0.7472, 0.0, 0.1658], ["Si", 0.5027, 0.75, 0.1658], ["Ge", 0.7472, 0.5, 0.1658], ["Si", 0.1223, 0.125, 0.1244], ["Ge", 0.3778, 0.375, 0.1244], ["Si", 0.1223, 0.625, 0.1244], ["Ge", 0.3778, 0.875, 0.1244], ["Si", 0.6223, 0.125, 0.1244], ["Ge", 0.8778, 0.375, 0.1244], ["Si", 0.6223, 0.625, 0.1244], ["Ge", 0.8778, 0.875, 0.1244], ["Si", 0.004, 0.0027, 0.0826], ["Ge", 0.2388, 0.2532, 0.082], ["Si", 0.0036, 0.5026, 0.0806], ["Ge", 0.2509, 0.7427, 0.0816], ["Si", 0.5031, 0.0016, 0.0839], ["Ge", 0.749, 0.2446, 0.083], ["Si", 0.5054, 0.5029, 0.0844], ["Ge", 0.7476, 0.7484, 0.0816], ["Si", 0.1211, 0.3803, 0.0355], ["Ge", 0.3693, 0.12, 0.045], ["Si", 0.1162, 0.8675, 0.0428], ["Ge", 0.3991, 0.6298, 0.0391], ["Si", 0.6172, 0.3701, 0.0452], ["Ge", 0.8871, 0.1329, 0.0392], ["Si", 0.6264, 0.8836, 0.0416], ["Ge", 0.8789, 0.6268, 0.038], ["Si", 0.9748, 0.2777, 0.9937], ["Ge", 0.2631, 0.9703, 0.0037], ["Si", 0.9842, 0.7716, 0.9968], ["Ge", 0.2918, 0.4806, 0.9987], ["Si", 0.48, 0.2571, 0.0072], ["Ge", 0.775, 0.9856, 0.9998], ["Si", 0.4969, 0.7885, 0.9968], ["Ge", 0.7524, 0.4791, 0.0026], ["Sc", 0.0898, 0.3476, 0.8614], ["O", 0.6941, 0.2123, 0.8107], ["O", 0.3046, 0.5515, 0.9519], ["O", 0.9743, 0.0085, 0.6057], ["Sc", 0.0622, 0.1647, 0.6212], ["Sc", 0.026, 0.943, 0.5504], ["O", 0.9946, 0.023, 0.7875], ["O", 0.4356, 0.5399, 0.8703], ["Ca", 0.305, 0.39, 0.7786], ["O", 0.4822, 0.2626, 0.8985], ["Ca", 0.336, 0.0212, 0.5815], ["O", 0.255, 0.6042, 0.7765], ["Ca", 0.5026, 0.5754, 0.9341], ["O", 0.9748, 0.4731, 0.876], ["O", 0.4405, 0.1924, 0.5375], ["O", 0.2453, 0.1699, 0.8637], ["O", 0.1927, 0.6981, 0.8744], ["O", 0.2098, 0.0083, 0.9563], ["O", 0.2566, 0.2919, 0.4685], ["O", 0.7124, 0.2314, 0.462], ["Ca", 0.7558, 0.0161, 0.4805], ["Sc", 0.625, 0.31, 0.8553], ["Ca", 0.279, 0.285, 0.6861], ["Ca", 0.8676, 0.603, 0.8304], ["Sc", 0.3846, 0.6077, 0.732], ["O", 0.7416, 0.7976, 0.6045], ["O", 0.0196, 0.2126, 0.9535], ["O", 0.2413, 0.7193, 0.4636], ["O", 0.768, 0.5361, 0.5871], ["O", 0.6954, 0.1762, 0.6251], ["O", 0.3773, 0.3414, 0.9846], ["O", 0.797, 0.9815, 0.8661], ["O", 0.4948, 0.506, 0.7707], ["O", 0.5636, 0.8767, 0.7496], ["O", 0.6176, 0.9476, 0.6725], ["Sc", 0.8105, 0.6876, 0.5594], ["O", 0.3765, 0.8653, 0.9872], ["O", 0.7962, 0.7873, 0.7096], ["Ca", 0.1603, 0.8564, 0.9133], ["O", 0.3801, 0.8833, 0.4292], ["Sc", 0.7491, 0.3664, 0.6081], ["O", 0.8351, 0.5957, 0.5035], ["O", 0.5178, 0.6058, 0.6139], ["O", 0.5639, 0.3676, 0.5882], ["O", 0.3426, 0.844, 0.6414], ["O", 0.7008, 0.0211, 0.5482], ["Ca", 0.6422, 0.9956, 0.8253], ["O", 0.5652, 0.7558, 0.9557], ["O", 0.6157, 0.4704, 0.5039], ["Sc", 0.4646, 0.8526, 0.6881], ["Sc", 0.3556, 0.1073, 0.7521], ["Sc", 0.6843, 0.0106, 0.726], ["O", 0.9547, 0.0951, 0.5289], ["O", 0.872, 0.3785, 0.9808], ["O", 0.1896, 0.1944, 0.5811], ["O", 0.0613, 0.5347, 0.4545], ["O", 0.9579, 0.785, 0.5398], ["Sc", 0.4164, 0.1361, 0.8516], ["O", 0.9883, 0.206, 0.8425], ["O", 0.9575, 0.9411, 0.4549], ["Sc", 0.1345, 0.0644, 0.8247], ["O", 0.125, 0.1431, 0.6762], ["Ca", 0.9671, 0.727, 0.4749], ["O", 0.6136, 0.6208, 0.4251], ["O", 0.1943, 0.9683, 0.532], ["O", 0.735, 0.2453, 0.8991], ["Sc", 0.6082, 0.1377, 0.9236], ["O", 0.1939, 0.3709, 0.9099], ["Sc", 0.661, 0.7262, 0.7422], ["Ca", 0.905, 0.1131, 0.9011], ["Ca", 0.5066, 0.2953, 0.4814], ["O", 0.2274, 0.4405, 0.8368], ["O", 0.3677, 0.5167, 0.5466], ["Ca", 0.1505, 0.1603, 0.512], ["O", 0.6873, 0.476, 0.8542], ["O", 0.8746, 0.8619, 0.982], ["O", 0.5339, 0.0326, 0.8818], ["Ca", 0.5046, 0.438, 0.6562], ["Sc", 0.5515, 0.5267, 0.5602], ["O", 0.1223, 0.1126, 0.4373], ["Sc", 0.0398, 0.1069, 0.7321], ["Sc", 0.5388, 0.1173, 0.658], ["O", 0.058, 0.7257, 0.9586], ["O", 0.5548, 0.1727, 0.9782], ["O", 0.7096, 0.4255, 0.6633], ["O", 0.8789, 0.3863, 0.4344], ["Sc", 0.6729, 0.6352, 0.4861], ["O", 0.6311, 0.1748, 0.7113], ["O", 0.6852, 0.516, 0.9569], ["Sc", 0.3519, 0.3826, 0.878], ["Ca", 0.5792, 0.3079, 0.7617], ["Ca", 0.3576, 0.7012, 0.5951], ["O", 0.6379, 0.7142, 0.5372], ["O", 0.7753, 0.9827, 0.778], ["Sc", 0.8396, 0.1286, 0.5746], ["Ca", 0.6911, 0.6372, 0.647], ["Ca", 0.3394, 0.8717, 0.4978], ["O", 0.4296, 0.8494, 0.5551], ["O", 0.8582, 0.0381, 0.704], ["Ca", 0.8016, 0.3898, 0.5033], ["O", 0.7418, 0.0255, 0.9497], ["O", 0.4025, 0.2659, 0.7374], ["Ca", 0.7338, 0.8429, 0.9157], ["Ca", 0.8222, 0.9181, 0.652], ["O", 0.9182, 0.2347, 0.7478], ["O", 0.7549, 0.789, 0.4567], ["O", 0.5575, 0.018, 0.4557], ["Sc", 0.5634, 0.5801, 0.8205], ["O", 0.4168, 0.2503, 0.6408], ["Sc", 0.9227, 0.8759, 0.8427], ["O", 0.4348, 0.4609, 0.4451], ["O", 0.9165, 0.2632, 0.6167], ["Ca", 0.1187, 0.5677, 0.9187], ["O", 0.4576, 0.0494, 0.7984], ["O", 0.2455, 0.9306, 0.8015], ["O", 0.449, 0.7288, 0.8187], ["O", 0.9566, 0.7682, 0.7925], ["O", 0.5413, 0.6747, 0.6997], ["O", 0.4526, 0.304, 0.8252], ["Ca", 0.2679, 0.5137, 0.4811], ["Ca", 0.1496, 0.7793, 0.7676], ["O", 0.7529, 0.2664, 0.5521], ["Sc", 0.4076, 0.8656, 0.7846], ["O", 0.8578, 0.7442, 0.8758], ["Ca", 0.8099, 0.4311, 0.9115], ["Ca", 0.2137, 0.9405, 0.6799], ["O", 0.5207, 0.0322, 0.6021], ["Ca", 0.3522, 0.3253, 0.5786], ["Sc", 0.867, 0.1569, 0.7981], ["Sc", 0.5896, 0.1761, 0.5708], ["Sc", 0.2964, 0.623, 0.8365], ["Sc", 0.6015, 0.8837, 0.5735], ["Ca", 0.8091, 0.2422, 0.6864], ["O", 0.189, 0.1659, 0.7645], ["O", 0.3901, 0.0319, 0.6982], ["O", 0.3327, 0.4819, 0.6951], ["O", 0.0551, 0.9677, 0.8707], ["O", 0.0669, 0.9099, 0.7213], ["O", 0.702, 0.6568, 0.7941], ["Ca", 0.2249, 0.198, 0.9389], ["O", 0.3349, 0.7973, 0.7308], ["Sc", 0.9067, 0.8846, 0.7484]]}, "definitions": "The barrier for holes is the channel's valence edge less the insulator's, and that for electrons is the insulator's conduction edge less the channel's. By our own rule, the glass's valence edge passes over one filled level for every 20 anions, which in oxides usually puts it 0.2 to 0.7 eV under the highest, and with nitrogen can put it further. Its conduction edge passes over up to as many empty levels that are spread over fewer than ten atoms.", "run_times": ["r²SCAN and HSE06 on the channel's crystal in our DFT code (8 atoms): 40 s on 16 vCPUs (AMD EPYC).", "melt, quench and vibrations of the glass with PET-MAD, 6 runs (108 atoms): 1,427 to 1,481 s each on 4 vCPUs (Intel Xeon).", "r²SCAN relaxation of the glass in our DFT code, 6 runs (108 atoms): 115 to 456 s each on 16 vCPUs (AMD EPYC).", "levels of the glass in our DFT code, once with HSE06 and twice with dielectric-dependent PBE0, 6 runs (108 atoms): 247 to 586 s each on 16 vCPUs (AMD EPYC, Intel Xeon).", "melt and quench of the insulator on the channel with PET-MAD, 10 runs (230 atoms): 980 to 1,509 s each on 16 vCPUs (AMD EPYC, Intel Xeon).", "r²SCAN relaxation of the stack in our DFT code, 10 runs (230 atoms): 177 to 952 s each on 16 vCPUs (AMD EPYC, Intel Xeon)."]}